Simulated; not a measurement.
{"formula": "Ni6AlGe", "space_group": "P4/mmm", "property": "plasma frequency and Fermi velocity", "method": {"name": "r²SCAN", "program": "The DFT code and BoltzTraP2 26.3.1", "known_error": "In our tests on 28 metals, its plasma frequencies missed the measured ones by 13% in the median and were mostly too high, most of all in the magnets Fe and FeSn, at 1.7 and 2.6 times the measured."}, "notes": ["BoltzTraP2 interpolated the bands from 224 irreducible k-points. The sums over the Fermi surface are at 300 K, without spin–orbit coupling. The plasma frequency is Drude's, unscreened. All electrons are taken to have one mean free path λ, which isn't calculated. Correlations that make electrons heavier are left out.", "These are the figures of the magnetic order that is given, and can change much with that order."], "caution": "The crystal's structure or ground state is in some doubt; see the notes after the results.", "structure": {"cell": {"a": 3.528, "c": 7.066}, "sites": [["Ni", "1a", 0, 0, 0], ["Ni", "1b", 0, 0, 0.5], ["Ni", "4i", 0, 0.5, 0.2501], ["Al", "1c", 0.5, 0.5, 0], ["Ge", "1d", 0.5, 0.5, 0.5]], "relaxed_in": "r²SCAN", "starting_structure": "a calculated one from the Materials Project"}, "values": {"plasma_frequency_eV": 2.76, "rms_fermi_velocity_1e5_m_per_s": 2.15, "resistivity_times_mean_free_path_1e-16_ohm_m2": 16.9, "lowest_plasma_frequency_eV": 2.67, "highest_plasma_frequency_eV": 2.8, "resistivity_times_mean_free_path_along_best_axis_1e-16_ohm_m2": 16.4, "resistivity_times_mean_free_path_along_worst_axis_1e-16_ohm_m2": 17.8, "spin_polarisation_of_current_percent": 4}, "ground_state": {"method": "r²SCAN", "program": "dft", "energy_above_hull_meV_per_atom": 0, "magnetic_order": "ferromagnetic"}, "notes_on_the_results": {"notes": ["The plasma frequency is 2.80 eV in the ab plane and 2.67 along c, with a root mean square of 2.76.", "The resistivity times λ is 16.4 × 10⁻¹⁶ Ω m² in the ab plane and 17.8 along c, with a harmonic mean of 16.9.", "The mean plasma frequency is 1.99 eV for the majority spin and 1.92 eV for the minority spin, which add in squares. In these sums the two spins have 0.09 and 0.61 states per eV and atom, with root-mean-square velocities of 4.42 and 1.59 × 10⁵ m/s. With one relaxation time, the current's spin polarisation is 4%, in favour of the majority spin.", "The remaining notes are on the crystal's structure and ground state.", "DFT often gives a metal weak moments that the real one lacks, so this one's may not be real."]}, "run_times": {"this_property": ["r²SCAN single point with band energies, 3 runs (8 atoms, 968 k-points, spin-polarised): from 10 s (bands at 93 k-points) to 17 s (bands at 320 k-points) on 16 vCPUs (AMD EPYC), summing to 40 s.", "BoltzTraP2, band interpolation and Boltzmann transport, 2 runs (8 atoms, 17 bands): 6 s (93 irreducible k-points) and 6 s (224 irreducible k-points) on 4 vCPUs (AMD EPYC).", "Together these used 11 vCPU-minutes."]}}